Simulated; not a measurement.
{"formula": "Na2HfTe3", "space_group": "C2/m", "property": "Bader charges", "method": {"name": "r²SCAN+rVV10, with Bader's analysis of the density", "program": "our DFT code", "known_error": "In our tests on over 100 crystals, our DFT code's and VASP's mean charges of an element differed by 0.01 e in the median, and by about 0.3 e at most, in perchlorates, where our DFT code's match a calculation with all the electrons."}, "notes": ["A Bader charge is not an oxidation state: in a salt it's usually smaller, and in an alloy it also counts how the atoms share the space.", "Our own script averages the atoms' charges, and gives any maximum of the density on a bond between two like atoms of a non-metal or metalloid to those atoms.", "The values leave out spin–orbit coupling.", "The remaining notes are on the crystal's structure and ground state.", "Without spin–orbit coupling, a narrow gap in r²SCAN+rVV10 of a compound of Sb, Te, Hg or Tl can be too wide as well as too narrow.", "With spin–orbit coupling a gap in r²SCAN+rVV10 is usually too narrow, so it needn't be nearer the real one than the gap without."], "structure": {"cell": {"a": 7.418, "b": 12.875, "c": 7.749, "beta": 108.75}, "sites": [["Na", "2a", 0, 0, 0], ["Na", "2d", 0, 0.5, 0.5], ["Na", "4g", 0, 0.3451, 0], ["Hf", "4h", 0, 0.1696, 0.5], ["Te", "4i", 0.2157, 0, 0.7223], ["Te", "8j", 0.2434, 0.1798, 0.2722]], "relaxed_in": "r²SCAN+rVV10", "starting_structure": "a calculated one, made by putting other elements into a structure from the Materials Project or the Crystallography Open Database and relaxing it with the learned potential PET-OMat"}, "values": {"mean_charges_e": {"Na": 0.85, "Hf": 1.91, "Te": -1.2}, "mean_basin_volumes_Å3": {"Na": 9.9, "Hf": 15.2, "Te": 46.7}}, "ground_state": {"method": "r²SCAN+rVV10", "program": "our DFT code", "energy_above_hull_meV_per_atom": 0, "magnetic_order": "none"}, "run_times": {"this_property": ["Our DFT code, r²SCAN+rVV10 single point with Bader charges (12 atoms, 5×5×5 k-mesh): 19 s on 16 vCPUs (Intel Xeon)."]}}